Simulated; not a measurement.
{"formula": "C7H12AlBCl6N2", "space_group": "P2_1", "property": "band gap", "method": {"name": "HSE06, without phonons or spin–orbit coupling, but for the values that name the coupling", "program": "dft", "known_error": ""}, "notes": ["Coordinates of k are in the reciprocal axes of the conventional cell."], "values": {"band_gap_eV": 3.89, "gap_type": "direct", "valence_top_at": "zone-boundary point k = (0.5, 0, −0.5)", "conduction_bottom_at": "zone-boundary point k = (0.5, 0, −0.5)", "least_direct_gap_eV": 3.89, "band_gap_with_spin_orbit_eV": 3.89}, "structure": {"cell": {"a": 8.252, "b": 10.398, "c": 8.865, "beta": 94.61}, "sites": [["N", "2a", 0.0807, 0, 0.2503], ["N", "2a", 0.2461, 0.9935, 0.0724], ["H", "2a", 0.0159, 0.5173, 0.5419], ["H", "2a", 0.0983, 0.6253, 0.6817], ["H", "2a", 0.1178, 0.8123, 0.4748], ["H", "2a", 0.1551, 0.4598, 0.6897], ["H", "2a", 0.2415, 0.9418, 0.5452], ["H", "2a", 0.2376, -0.0067, 0.8354], ["H", "2a", 0.331, 0.8055, 0.4674], ["H", "2a", 0.3642, 0.1133, 0.9264], ["H", "2a", 0.4261, 0.9495, 0.93], ["H", "2a", 0.4254, 0.4358, 0.7973], ["H", "2a", 0.4967, 0.7979, 0.2874], ["H", "2a", 0.4913, 0.8091, 0.0883], ["Al", "2a", 0.2795, 0.3408, 0.3458], ["B", "2a", 0.0215, 0.6188, 0.9977], ["C", "2a", 0.0567, 0.5274, 0.6609], ["C", "2a", 0.0996, 0.0401, 0.1068], ["C", "2a", 0.2118, 0.9289, 0.3046], ["C", "2a", 0.2259, 0.869, 0.4563], ["C", "2a", 0.3169, 0.9248, 0.1914], ["C", "2a", 0.3232, 0.0141, 0.9319], ["C", "2a", 0.4782, 0.8633, 0.1919], ["Cl", "2a", 0.0443, 0.2095, 0.8534], ["Cl", "2a", 0.0473, 0.3646, 0.2178], ["Cl", "2a", 0.2301, 0.618, 0.9738], ["Cl", "2a", 0.2354, 0.2203, 0.5345], ["Cl", "2a", 0.3742, 0.5233, 0.4191], ["Cl", "2a", 0.4487, 0.2449, 0.2128]], "relaxed_in": "r²SCAN+rVV10", "starting_structure": "a measured one from the Crystallography Open Database"}, "ground_state": {"method": "r²SCAN+rVV10", "program": "dft", "energy_above_hull_meV_per_atom": 128, "band_gap_eV": 3.2, "magnetic_order": "none"}, "notes_on_the_results": {"notes": ["The conduction bands are as low at the zone-boundary point k = (0.5, 0, 0), to within 0.01 eV.", "Spin–orbit coupling doesn't change the gap in r²SCAN on this structure, and so is taken not to change HSE06's."]}, "run_times": {"this_property": ["HSE06 single point with band energies (58 atoms, 8 k-points, bands at 4 k-points): 20 s on 32 vCPUs (AMD EPYC).", "r²SCAN single point, 2 runs (58 atoms): 24 s (16 k-points) and 61 s (60 k-points) on 16 vCPUs (Intel Xeon).", "r²SCAN single point with band energies, 2 runs (58 atoms, 16 k-points): 46 s (bands at 35 k-points) and 2.0 min (bands at 61 k-points) on 16 vCPUs (Intel Xeon).", "r²SCAN+SOC single point with band energies (58 atoms, 16 k-points, with a search for the band edges over many further k-points): 4.1 min on 16 vCPUs (Intel Xeon).", "Together these used 2.4 vCPU-hours.", "Of these, the runs added for a study of the band edges with spin–orbit coupling (methods run: r²SCAN, r²SCAN+SOC) used 2.2 vCPU-hours.", "A calculation may also rest on runs that weren't added for it."]}}